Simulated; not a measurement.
{"formula": "VZn3", "space_group": "R-3m", "property": "relaxed structure and formation energy", "method": {"name": "r²SCAN", "program": "dft", "known_error": "On magnetic metals in our tests, it missed measured formation enthalpies by 0.08 eV per atom and volumes by 2% on average. Its competing phases and elements may have used any of our builds. Put on one zero, their energies agreed within 0.13 meV per atom in nine of ten, but about one magnetic run in fifty ended in another state."}, "notes": ["A learned potential took the relaxation's first steps, and DFT finished it. No distortion of lower symmetry was looked for, except any that an order of spins or orbitals brings, so the crystal may be unstable against one.", "The hull is built from a list of measured and predicted phases of these elements, in the same method. Most of those were relaxed by a learned potential and then loosely by DFT, which in a few left the potential's cell as it was.", "In our tests the cohesive energies of 22 transition metals missed by 0.4 eV per atom on average, and a compound carries its elements' errors in proportion.", "The states at the Fermi level are averaged over about 0.1 eV.", "The formation energy is relative to bcc V and hcp Zn.", "r²SCAN can give a metal moments that are too large, or that the real one lacks, and can choose the wrong order."], "caution": "Some of these results are doubtful; see the notes after them.", "values": {"formation_energy_eV_per_atom": -0.055, "energy_above_hull_meV_per_atom": 51, "cohesive_energy_eV_per_atom": 2.33, "band_gap_eV": 0.0, "states_at_fermi_level_per_eV_per_atom": 0.28, "unenhanced_sommerfeld_coefficient_mJ_per_K2_per_mol_of_atoms": 0.65, "density_g_per_cm3": 7.38, "volume_Å3_per_atom": 13.89, "magnetic_order": "antiferromagnetic", "kind_of_order_is_decided_in_this_method": true, "net_moment_μB_per_formula_unit": 0.0, "dimensions_of_bonding": 3, "is_polar": false, "nearest_neighbours_Å": {"V–V": 2.55, "Zn–Zn": 2.55}, "neighbours": {"V": "2 V at 2.55 Å and 12 Zn (6 at 2.65 and 6 at 3.03 Å)", "Zn": "10 Zn (2 at 2.55, 4 at 2.65 and 4 at 3.03 Å) and 4 V (2 at 2.65 and 2 at 3.03 Å)"}, "lowest_mixture_of_other_formulas": [{"formula": "VZn2", "space_group": "I4/mmm", "share_of_atoms": 0.75, "formation_energy_eV_per_atom": -0.12, "structure_is_from": "Alexandria"}, {"formula": "Zn", "share_of_atoms": 0.25}], "energy_above_that_mixture_meV_per_atom": 34}, "measured": ["Measured on VZn3 (Pm-3m): volume 14.24 Å³/atom (diffraction)."], "structure": {"cell": {"a": 8.697, "c": 2.545}, "sites": [["V", "3a", 0, 0, 0], ["Zn", "9e", 0.5, 0, 0]], "relaxed_in": "r²SCAN", "before_relaxation": {"source": "a calculated one from the Alexandria database", "space_group": "Imm2", "cell": {"a": 2.522, "b": 9.064, "c": 4.979}, "sites": [["V", "2a", 0, 0, 0], ["Zn", "2b", 0, 0.5, 0.0012], ["Zn", "4d", 0, 0.2526, 0.6914]]}}, "notes_on_the_results": {"notes": ["The crystal's relaxation began in space group Imm2 with 4 atoms in the primitive cell, and ended within 0.03 Å of the higher symmetry of space group R-3m.", "The crystal lies 51 meV per atom above another structure of this formula, a measured one (COD 1527225) in space group Pm-3m. That structure has a formation energy of −0.106 eV per atom and 13.8 Å³ per atom, and is listed with 4 atoms in its primitive cell. On its own mesh of k-points, that structure's gap is zero in r²SCAN.", "Against the structure on which the magnetic orders were first compared, the lowest one's relaxation strains the crystal by up to 9.0% and shifts atoms by up to 0.32 Å.", "Its electrons could fill whole bands, but these overlap the next by at least 1.23 eV."]}, "run_times": {"relaxation_and_ground_state": ["The learned potential PET-OMat, first guess at the structure, which DFT may not use (4 atoms): 10 s on 4 vCPUs (Intel Xeon).", "r²SCAN single point, 10 runs: from 14 s (4 atoms, 160 k-points, spin-polarised) to 47 s (8 atoms, 480 k-points, spin-polarised, light settings) on 4 vCPUs (Intel Xeon), summing to 5.0 min.", "r²SCAN single point, 13 runs (spin-polarised): from 8 s (16 atoms, 240 k-points, light settings) to 52 s (16 atoms, 256 k-points, light settings) on 16 vCPUs, summing to 4.0 min.", "r²SCAN relaxation, 10 runs: from 6 s (4 atoms, 768 k-points, spin-polarised, 6 steps) to 80 s (4 atoms, 4,096 k-points, spin-polarised, 5 steps) on 16 vCPUs, summing to 5.6 min.", "r²SCAN single point with band energies (8 atoms, 768 k-points, bands at 631 k-points, spin-polarised): 66 s on 16 vCPUs (Intel Xeon).", "Together these used 3.2 vCPU-hours."]}}